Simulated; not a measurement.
{"formula": "AcCrUO6", "space_group": "P-31c", "property": "magnetic ordering temperature, exchange couplings and magnons", "method": {"name": "r²SCAN+U (U = 1 eV on Cr and 1 eV on uranium) fit to collinear orders' energies, with a classical Monte Carlo", "program": "The DFT code and UppASD 6.0.2", "known_error": "On oxides and fluorides with a U it was mostly too low, and came within a quarter of the measured ordering temperature for 7 of 9 in our first test but only 1 of 11 in a second, where it gave 0.1 to 2 times the measured one, and it was far too high for a ferromagnetic iodide."}, "notes": ["These values belong to the calculated collinear order, which may well not be the real one, and another order would have others.", "The couplings are from the energies of collinear orders, with the relaxed crystal held. 10 runs were made, in cells of up to 36 atoms. The k-meshes have 18 to 48 points.", "The magnons are from linear spin-wave theory without anisotropy.", "The Curie–Weiss temperature is much rougher than an ordering temperature, and can have the wrong sign where couplings compete.", "A coupling's neighbours are the number of such pairs that an atom of its first site has, on average.", "With the same couplings, quantum spins S would have mean-field and Curie–Weiss temperatures (S + 1)/S times as large as these classical ones.", "With a U the couplings and magnons may still be too strong. Classical spins order too low, which can hide that in the temperature.", "The values leave out spin–orbit coupling.", "The remaining notes are on the crystal's structure and ground state.", "In our tests on oxides, the gap in r²SCAN with a U missed measured ones by 0.5 eV on average, and was about as often too wide as too narrow.", "With spin–orbit coupling a gap in r²SCAN+U is usually too narrow, so it needn't be nearer the real one than the gap without.", "r²SCAN+U can choose the wrong magnetic order, or give one to a crystal that really has none."], "caution": "The crystal's structure or ground state is in some doubt; see the notes after the results.", "structure": {"cell": {"a": 5.394, "c": 10.774}, "sites": [["Cr", "2c", "1/3", "2/3", 0.25], ["Ac", "2b", 0, 0, 0], ["U", "2d", "2/3", "1/3", 0.25], ["O", "12i", 0.0116, 0.3738, 0.1466]], "relaxed_in": "r²SCAN+U (U = 1 eV on Cr and 1 eV on uranium)", "starting_structure": "a calculated one from the Alexandria database"}, "values": {"neel_temperature_K": 1.8, "mean_field_temperature_K": 2.1, "curie_weiss_temperature_K": -0.012, "model_keeps_the_order": true, "magnon_bandwidth_meV": 0.45, "fastest_magnon_speed_km_per_s": 0.15, "mean_spins_with_what_they_induce_μB": {"Cr": 3.0}, "chief_couplings": [{"pair": "Cr–Cr", "distance_Å": 5.39, "neighbours": 6, "spins": "parallel", "J_meV": 0.04}, {"pair": "Cr–Cr", "distance_Å": 6.22, "neighbours": 6, "spins": "opposed", "J_meV": -0.01}, {"pair": "Cr–Cr", "distance_Å": 8.23, "neighbours": 6, "spins": "opposed", "J_meV": -0.04}]}, "ground_state": {"method": "r²SCAN+U", "program": "dft", "energy_above_hull_meV_per_atom": 8, "magnetic_order": "antiferromagnetic", "kind_of_order_is_decided_in_this_method": false}, "notes_on_the_results": {"notes": ["They are fitted to E = −Σ J e·e over pairs of unit vectors, so a positive J favours parallel spins. There are 3 couplings, out to 8.2 Å, which take in those of longer bonds. The fit misses the energies by 0.00 meV per spin, where those energies span 0.42 meV per spin.", "All of one atom's couplings add up to: Cr +0.54 meV. In such a sum each counts as positive where it favours this order. In the model, parallel spins lie 0.27 meV per spin above this order, with the structure held.", "In the model this order is stable against every small turn, so no spiral, canting or other order lies lower.", "The remaining notes are on the crystal's structure and ground state.", "The magnetic order is undecided, since the lowest states are too close to rank with confidence.", "The gap depends on the order: in r²SCAN+U and on the same k-points, another state, with a net moment of 3.0 μB per formula unit, has a gap that is 0.21 eV narrower."]}, "run_times": {"this_property": ["r²SCAN+U single point, 2 runs (18 atoms, 48 k-points, spin-polarised): 62 s to 1.8 min each on 4 vCPUs (Intel Xeon).", "r²SCAN+U single point, 8 runs (36 atoms, spin-polarised): from 31 s to 3.4 min (both of those: 20 k-points) on 16 vCPUs, summing to 12 min.", "UppASD, classical Heisenberg Monte Carlo temperature scan with the model's ground state and spin waves (2 spins and 18 couplings per cell, supercells of some thousands of spins): 21 s on 16 vCPUs (AMD EPYC).", "Together these used 3.4 vCPU-hours."]}}